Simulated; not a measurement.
{"formula": "CaFeO2", "space_group": "P-42_1m", "property": "phonon spectrum", "method": {"name": "harmonic phonons by finite displacements in r²SCAN+U", "program": "The DFT code for the forces and phonopy 4.13 for the interpolation, with our own scripts for the force constants and sums", "known_error": "In our tests of r²SCAN on magnetic insulators, mostly with a U, the highest optical frequency at Γ, without any longitudinal shift, was typically 1% from the measured one and at worst 35% (17 crystals), and the entropy, which lacks the spins' part, up to 22% too low (4)."}, "notes": ["The force constants are from frozen waves at 9 distinct wavevectors, on a superlattice that is at least 11 Å across.", "The LO–TO splitting is from Born charges and ε∞ found by perturbation theory with PBEsol+U, on the crystal as relaxed in PBEsol+U, with a U of 3.5 eV on Fe, so the longitudinal modes and the highest frequency are less sure than the rest.", "The sums over the modes are given whether or not the crystal survives to each temperature, and leave out anharmonicity, thermal expansion and the spins' part.", "An instability between the calculated wavevectors could be missed, as could a weak one to a uniform strain.", "The Debye temperature is that of a Debye spectrum with the same mean frequency, and can lie far from the usual one, which rests on the sound waves.", "The dispersion's lines are in the reciprocal axes of the conventional cell, and run from Γ up to the wave that doubles the primitive cell. A point with * is interpolated, which is least sure for the lowest branches, and can make a real mode imaginary. At ζ = 0 the longitudinal modes have their shift for that direction.", "The remaining notes are on the crystal's structure and ground state.", "In our tests on oxides, the gap in r²SCAN with a U missed measured ones by 0.5 eV on average, and was about as often too wide as too narrow.", "r²SCAN+U can choose the wrong magnetic order, or give one to a crystal that really has none."], "caution": "The crystal's structure or ground state is in some doubt; see the notes after the results.", "values": {"has_imaginary_modes": false, "highest_frequency_cm-1": 651, "optical_frequencies_at_gamma_cm-1": [124, 137, 137, 172, 205, 231, 234, 234, 253, 253, 275, 298, 328, 328, 351, 351, 373, 500, 531, 531, 646], "frequencies_at_zone_boundary_cm-1": {"X": [82, 82, 106, 106, 177, 177, 186, 186, 238, 238, 250, 250, 259, 259, 295, 295, 320, 320, 456, 456, 484, 484, 651, 651], "A": [96, 96, 171, 171, 172, 172, 175, 175, 247, 247, 299, 299, 305, 305, 342, 342, 365, 365, 414, 414, 489, 489, 542, 542], "R": [106, 106, 164, 164, 175, 175, 220, 220, 231, 231, 286, 286, 305, 305, 323, 323, 340, 340, 414, 414, 455, 455, 582, 582], "Z": [116, 116, 141, 156, 179, 179, 217, 217, 254, 264, 267, 268, 268, 295, 295, 348, 348, 358, 384, 400, 438, 515, 515, 613], "M": [130, 130, 133, 133, 170, 170, 194, 194, 214, 214, 242, 242, 271, 271, 294, 294, 352, 352, 462, 462, 512, 512, 609, 609]}, "dispersion_cm-1": {"(ζ, 0, 0)": {"ζ = 0": [0, 0, 0, 124, 137, 137, 172, 205, 231, 234, 234, 253, 256, 275, 298, 328, 349, 351, 373, 436, 500, 531, 640, 646], "ζ = 1/8*": [20, 29, 65, 125, 133, 141, 172, 203, 226, 238, 239, 252, 253, 274, 301, 328, 342, 345, 381, 440, 499, 526, 641, 647], "ζ = 1/4*": [40, 57, 118, 127, 130, 153, 172, 196, 217, 241, 250, 250, 254, 270, 307, 318, 327, 334, 402, 451, 495, 514, 645, 649], "ζ = 3/8*": [61, 83, 102, 122, 168, 170, 185, 188, 206, 244, 250, 253, 264, 271, 287, 311, 319, 324, 429, 467, 480, 500, 648, 651], "ζ = 1/2": [82, 82, 106, 106, 177, 177, 186, 186, 238, 238, 250, 250, 259, 259, 295, 295, 320, 320, 456, 456, 484, 484, 651, 651]}, "(ζ, ζ, 0)": {"ζ = 0": [0, 0, 0, 124, 137, 137, 172, 205, 231, 234, 234, 253, 256, 275, 298, 328, 349, 351, 373, 436, 500, 531, 640, 646], "ζ = 1/8*": [30, 57, 81, 126, 137, 138, 172, 200, 228, 231, 247, 249, 255, 273, 305, 326, 339, 340, 391, 439, 499, 527, 636, 647], "ζ = 1/4*": [62, 105, 128, 140, 147, 154, 172, 186, 222, 229, 245, 252, 266, 271, 305, 316, 322, 339, 432, 448, 491, 521, 627, 644], "ζ = 3/8*": [97, 128, 131, 153, 162, 171, 171, 202, 207, 235, 238, 245, 266, 279, 288, 299, 341, 348, 458, 474, 482, 514, 615, 626], "ζ = 1/2": [130, 130, 133, 133, 170, 170, 194, 194, 214, 214, 242, 242, 271, 271, 294, 294, 352, 352, 462, 462, 512, 512, 609, 609]}, "(0, 0, ζ)": {"ζ = 0": [0, 0, 0, 124, 137, 137, 172, 214, 231, 234, 234, 253, 253, 298, 328, 328, 351, 351, 373, 415, 500, 531, 531, 646], "ζ = 1/8*": [33, 33, 63, 146, 146, 148, 170, 215, 228, 228, 250, 260, 260, 302, 331, 331, 342, 342, 372, 419, 493, 528, 528, 639], "ζ = 1/4": [68, 68, 114, 164, 168, 168, 187, 214, 214, 232, 272, 274, 274, 320, 320, 322, 339, 339, 368, 422, 473, 523, 523, 626], "ζ = 3/8*": [100, 100, 136, 159, 184, 184, 206, 206, 228, 252, 277, 280, 280, 297, 297, 345, 345, 358, 361, 415, 450, 517, 517, 616], "ζ = 1/2": [116, 116, 141, 156, 179, 179, 217, 217, 254, 264, 267, 268, 268, 295, 295, 348, 348, 358, 384, 400, 438, 515, 515, 613]}}, "density_of_states": {"bin_width_cm-1": 40, "percent_of_modes": [0, 1, 7, 9, 11, 10, 13, 13, 10, 1, 5, 5, 5, 2, 2, 4, 1]}, "mean_frequency_cm-1": 296, "mean_frequency_by_element_cm-1": {"Ca": 219, "Fe": 215, "O": 376}, "debye_temperature_of_the_mean_frequency_K": 569, "widest_gap_cm-1": 0, "zero_point_energy_meV_per_atom": 55.1, "vibrational_free_energy_meV_per_atom": {"50 K": 55, "100 K": 54, "200 K": 44, "298 K": 26, "600 K": -68, "1000 K": -250}, "vibrational_entropy_J_per_K_mol_atoms": {"50 K": 1.0, "100 K": 4.7, "200 K": 13.8, "298 K": 21.4, "600 K": 37.2, "1000 K": 49.5}, "isochoric_heat_capacity_J_per_K_mol_atoms": {"50 K": 2.6, "100 K": 8.9, "200 K": 17.2, "298 K": 20.7, "600 K": 23.7, "1000 K": 24.5}, "isochoric_specific_heat_at_298_K_J_per_g_K": 0.647, "mean_on_site_force_constant_N_per_m": {"Ca": 129, "Fe": 186, "O": 151}, "rms_displacement_along_one_axis_at_298_K_Å": {"Ca": 0.082, "Fe": 0.077, "O": 0.087}, "rms_displacement_along_one_axis_at_0_K_Å": {"Ca": 0.047, "Fe": 0.042, "O": 0.058}, "rms_displacement_by_axis_at_298_K_Å": {"Ca": {"c": 0.084, "perpendicular to c": 0.081}, "Fe": {"c": 0.094, "perpendicular to c": 0.066}, "O": {"c": 0.106, "perpendicular to c": 0.075}}}, "structure": {"cell": {"a": 5.507, "c": 3.379}, "sites": [["Ca", "2c", 0, 0.5, 0.4164], ["Fe", "2a", 0, 0, 0], ["O", "4e", 0.222, 0.722, 0.8883]], "relaxed_in": "r²SCAN+U (U = 2.5 eV on Fe)", "starting_structure": "a calculated one from the Materials Project"}, "ground_state": {"method": "r²SCAN+U", "program": "dft", "energy_above_hull_meV_per_atom": 35, "magnetic_order": "antiferromagnetic"}, "notes_on_the_results": {"notes": ["The optical frequencies at Γ are without the shift of the longitudinal modes, which takes none above the highest.", "The zone's boundary is listed only where a wave doubles the cell. The softest mode there has 35% of its kinetic energy on Fe, 34% on Ca and 31% on O, and moves the atoms mostly along c.", "The spectrum has no gap wider than 6 cm⁻¹.", "The forces are those of its calculated antiferromagnetic order at 0 K.", "The remaining notes are on the crystal's structure and ground state.", "The lowest calculated mixture of competing phases rests on the fitted energy of Fe, with which that metal's compounds are usually off by 0.1 eV for each of its atoms, and seldom by over 0.3. Alloys and other metal-rich compounds of Fe are left out in r²SCAN+U, and one of them might lower the mixture."]}, "run_times": {"this_property": ["r²SCAN+U single point (16 atoms, 128 k-points, spin-polarised): 46 s on 4 vCPUs (AMD EPYC).", "r²SCAN+U single point, 32 runs (spin-polarised): from 17 s (16 atoms, 128 k-points) to 55 s (32 atoms, 64 k-points) on 16 vCPUs, summing to 19 min.", "r²SCAN+U single point, 14 runs (32 atoms, spin-polarised): from 41 s to 1.9 min (both of those: 64 k-points) on 16 vCPUs, summing to 15 min.", "PBEsol+U single point, 5 runs (16 atoms, spin-polarised): from 11 s (48 k-points) to 21 s (192 k-points) on 4 vCPUs (AMD EPYC), summing to 69 s.", "PBEsol+U search for the lowest filling of the orbitals, 2 runs (16 atoms, 3×3×3 k-mesh, spin-polarised, light settings): 6 s each on 4 vCPUs (AMD EPYC).", "PBEsol+U relaxation (16 atoms, 48 k-points, spin-polarised, 6 steps): 25 s on 4 vCPUs (AMD EPYC).", "PBEsol+U single point with band energies (16 atoms, 192 k-points, bands at 39 k-points, spin-polarised): 16 s on 16 vCPUs (AMD EPYC).", "PBEsol+U single point with band energies, 2 runs (16 atoms, 192 k-points, spin-polarised): 21 s (bands at 7 k-points) and 29 s (bands at 10 k-points) on 4 vCPUs (AMD EPYC).", "PBEsol+U DFPT permittivity and Born charges with their ground state (16 atoms, 72 k-points, 576-point k-mesh for the field's response in a reduced basis, spin-polarised): 3.5 min on 16 vCPUs (AMD EPYC).", "phonopy, phonon spectrum and thermal properties from given force constants (8 atoms): 2 s on 4 vCPUs (Intel Xeon).", "phonopy, phonon density of states from given force constants (8 atoms): 2 s on 4 vCPUs (Intel Xeon).", "phonopy, phonon dispersion from given force constants (8 atoms): 1 s on 4 vCPUs (Intel Xeon).", "Together these used 10 vCPU-hours."]}}